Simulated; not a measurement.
{"formula": "SrPtCuAs2", "space_group": "P4/nmm", "property": "relaxed structure and formation energy", "method": {"name": "r²SCAN", "program": "dft", "known_error": "On compounds other than oxides and halides in our tests, it missed measured formation enthalpies by 0.06 eV per atom and volumes by 1.6% on average. Its competing phases and elements may have used any of our builds. Put on one zero, their energies agreed within 0.13 meV per atom in nine of ten, but about one magnetic run in fifty ended in another state."}, "notes": ["A learned potential took the relaxation's first steps, and DFT finished it. No distortion of lower symmetry was looked for, except any that an order of spins or orbitals brings, so the crystal may be unstable against one.", "The values with spin–orbit coupling rest on a further run, with no atom moved. All the others leave it out.", "The hull is built from a list of measured and predicted phases of these elements, in the same method. Most of those were relaxed by a learned potential and then loosely by DFT, which in a few left the potential's cell as it was.", "In our tests the cohesive energies of 22 transition metals missed by 0.4 eV per atom on average, and a compound carries its elements' errors in proportion.", "The states at the Fermi level are averaged over about 0.1 eV.", "A label such as As1 counts that element's sites, in the structure's order.", "The formation energy is relative to fcc Sr (ferromagnetic in r²SCAN, unlike the real metal; the moments lower that metal by about 8 meV per Sr atom), fcc Pt, fcc Cu and black As (not its usual form).", "Our list of phases has no other structure of this formula, so none was compared."], "structure": {"origin_choice": 2, "cell": {"a": 4.402, "c": 10.087}, "sites": [["Sr", "2c", 0.25, 0.25, 0.2469], ["Pt", "2c", 0.25, 0.25, 0.6207], ["Cu", "2a", 0.75, 0.25, 0], ["As", "2b", 0.75, 0.25, 0.5], ["As", "2c", 0.25, 0.25, 0.8716]], "relaxed_in": "r²SCAN", "before_relaxation": {"source": "a calculated one from the Open Quantum Materials Database", "space_group": "P4/nmm", "origin_choice": 2, "cell": {"a": 4.402, "c": 10.23}, "sites": [["Sr", "2c", 0.25, 0.25, 0.2452], ["Pt", "2c", 0.25, 0.25, 0.6249], ["Cu", "2a", 0.75, 0.25, 0], ["As", "2b", 0.75, 0.25, 0.5], ["As", "2c", 0.25, 0.25, 0.872]]}}, "values": {"formation_energy_eV_per_atom": -0.759, "energy_above_hull_meV_per_atom": 59, "cohesive_energy_eV_per_atom": 4.18, "band_gap_eV": 0.0, "states_at_fermi_level_per_eV_per_atom": 0.25, "unenhanced_sommerfeld_coefficient_mJ_per_K2_per_mol_of_atoms": 0.6, "density_g_per_cm3": 8.43, "volume_Å3_per_atom": 19.55, "magnetic_order": "none", "formation_energy_with_spin_orbit_eV_per_atom": -0.751, "band_gap_with_spin_orbit_eV": 0.0, "states_at_fermi_level_with_spin_orbit_per_eV_per_atom": 0.26, "dimensions_of_bonding": 3, "is_polar": false, "nearest_neighbours_Å": {"Pt–As": 2.52, "Cu–As": 2.55, "Sr–Cu": 3.32}, "neighbours": {"Sr": "4 Cu at 3.32 Å, 8 As (4 at 3.33 and 4 at 3.37 Å) and 4 Pt at 3.39 Å [1 more As at 3.79 Å]", "Pt": "5 As (4 at 2.52 and 1 at 2.53 Å) and 4 Sr at 3.39 Å [distorted PtAs₅ square pyramid]", "Cu": "4 As at 2.55 Å, 4 Cu at 3.11 Å and 4 Sr at 3.32 Å [CuAs₄ tetrahedron, angles 105 to 119°]", "As1": "4 Pt at 2.52 Å and 4 Sr at 3.37 Å", "As2": "1 Pt at 2.53 Å, 4 Cu at 2.55 Å and 4 Sr at 3.33 Å"}, "shortest_distances_of_other_pairs_Å": {"Pt–Pt": 3.95}, "lowest_mixture_of_other_formulas": [{"formula": "SrPt4As6", "space_group": "C2/c", "share_of_atoms": 0.44, "formation_energy_eV_per_atom": -0.769, "structure_is_from": "the Materials Project"}, {"formula": "SrCuAs", "space_group": "P6_3/mmc", "share_of_atoms": 0.39, "formation_energy_eV_per_atom": -0.944, "structure_is_from": "the Materials Project"}, {"formula": "SrPtAs", "space_group": "I4_1md", "share_of_atoms": 0.09, "formation_energy_eV_per_atom": -1.164, "structure_is_from": "Alexandria"}, {"formula": "PtCu7", "space_group": "Fm-3m", "share_of_atoms": 0.08, "formation_energy_eV_per_atom": -0.088, "structure_is_from": "Alexandria"}], "energy_above_that_mixture_meV_per_atom": 59}, "notes_on_the_results": {"notes": ["Through its 8 As, Sr shares faces with 4 Sr and 5 Pt, edges with 4 Sr and 4 Cu, and corners with 4 Sr, 4 Pt and 8 Cu. Through its 5 As, Pt shares faces with 5 Sr, edges with 4 Pt, and corners with 4 Sr, 4 Pt (Pt–As–Pt 122°) and 4 Cu. Through its 4 As, Cu shares edges with 4 Sr and 4 Cu, and corners with 8 Sr, 4 Pt and 4 Cu (Cu–As–Cu 119°).", "No lower state came from starting with parallel spins."]}, "run_times": {"relaxation_and_ground_state": ["The learned potential PET-MAD, first guess at the structure, which DFT may not use (10 atoms): 9 s on 4 vCPUs (AMD EPYC).", "r²SCAN single point, 5 runs (10 atoms): from 8 s (192 k-points, light settings) to 14 s (432 k-points) on 4 vCPUs (AMD EPYC), summing to 57 s.", "r²SCAN relaxation (10 atoms, 196 k-points, 6 steps): 20 s on 4 vCPUs (AMD EPYC).", "r²SCAN single point with band energies (10 atoms, 256 k-points, bands at 115 k-points): 9 s on 16 vCPUs (AMD EPYC).", "r²SCAN single point with density of states (10 atoms, 147 k-points, 1,176-point k-mesh for the density of states): 10 s on 16 vCPUs (AMD EPYC).", "r²SCAN+SOC single point with density of states (10 atoms, 147 k-points, 1,176-point k-mesh for the density of states): 25 s on 16 vCPUs (AMD EPYC).", "Together these used 17 vCPU-minutes."]}}